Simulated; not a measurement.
{"formula": "TiNbN2", "space_group": "P4/mmm", "property": "surface energy and work function", "of": {"face": "(1 0 0)", "termination": "half a plane of NbN, with TiN at 1.53 Å beneath it as cut"}, "method": {"name": "r²SCAN on a slab", "program": "dft", "known_error": "In our r²SCAN tests, work functions were 0.2 eV too low on average and up to 0.7 (37 faces of 16 crystals), and five elements' mean surface energies within 21% of measurement; compounds' are untested."}, "notes": ["The surface stress is rough: in our test on one face of a metal, it went from 0.8 to 1.9 N/m with the mesh and the thickness.", "The cut leaves half of one plane on each side, and a face that ends in a whole plane can have very different values.", "The slab is bare and stoichiometric. A learned potential (PET-OMat) chose its cut and starting positions, from which r²SCAN relaxed it, with its middle held. A reconstruction may have been missed, and no other thickness was tried."], "caution": "The crystal's structure or ground state is in some doubt; see the notes after the results.", "structure": {"cell": {"a": 3.066, "c": 4.324}, "sites": [["Ti", "1a", 0, 0, 0], ["Nb", "1d", 0.5, 0.5, 0.5], ["N", "1b", 0, 0, 0.5], ["N", "1c", 0.5, 0.5, 0]], "relaxed_in": "r²SCAN", "starting_structure": "an ordered model of a disordered alloy, made by putting other elements into a structure from the Materials Project or the Crystallography Open Database and relaxing it with the learned potential PET-OMat", "slab": {"atoms": 40, "thickness_A": 15.3, "surface_cell": {"a": 4.32, "b": 6.13, "gamma": 90.0}}}, "values": {"surface_energy_J_per_m2": 1.92, "work_function_eV": 2.83, "tensile_surface_stress_averaged_over_directions_N_per_m": 2.7, "outer_atoms_move_out_from_slab_middle_A": {"Nb": -0.29, "N": -0.09}}, "ground_state": {"method": "r²SCAN", "program": "dft", "energy_above_hull_meV_per_atom": 119, "magnetic_order": "none"}, "notes_on_the_results": {"notes": ["The cut breaks 30.2 Ti–Nb (3.06 Å), 15.1 Nb–N (2.17 Å), 15.1 Nb–Nb (3.07 Å), 15.1 Ti–N (2.17 Å) and 7.5 Ti–Ti (3.07 Å) bonds per nm², for the two new faces together.", "The remaining notes are on the crystal's structure and ground state.", "Another structure of this formula, one from the Materials Project in space group R-3m, lies 20 meV per atom below the crystal."]}, "run_times": {"this_property": ["The learned potential PET-OMat, first guess at the structure, which DFT may not use (4 atoms): 7 s on 4 vCPUs (Intel Xeon).", "The learned potential PET-OMat, screening and relaxations of candidate slabs, 3 runs (at most 112 atoms): from 24 s (1 face) to 70 s (12 faces) on 16 vCPUs, summing to 2.1 min.", "r²SCAN relaxation in a fixed cell, 3 runs (cell with vacuum): from 9 s (16 atoms, 144 k-points, 5 steps) to 29 s (40 atoms, 54 k-points, 6 steps) on 16 vCPUs (AMD EPYC), summing to 55 s.", "r²SCAN single point, 3 runs: from 8 s (8 atoms, 2,574 k-points) to 28 s (40 atoms, 117 k-points, cell with vacuum) on 16 vCPUs (AMD EPYC), summing to 59 s.", "r²SCAN single point, 3 runs: from 9 s (4 atoms, 4,860 k-points) to 25 s (16 atoms, 324 k-points, cell with vacuum) on 4 vCPUs (AMD EPYC), summing to 54 s.", "Together these used 68 vCPU-minutes.", "These runs were for 3 cuts of its faces together."]}}